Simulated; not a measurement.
{"formula": "Sc2HfCo9", "space_group": "R-3m", "property": "magnetic ground state among collinear orders", "method": {"name": "r²SCAN", "program": "dft", "known_error": "On metals of V to Ni other than oxides and halides in our tests, it told rightly whether a magnet has a net moment or is an antiferromagnet in 82 of 96, made strong magnets' net moments 14% too large on average, and gave moments to 13 of 22 that have no magnetic order. Its competing phases and elements may have used any of our builds. Put on one zero, their energies agreed within 0.13 meV per atom in nine of ten, but about one magnetic run in fifty ended in another state."}, "notes": ["The moments are spins alone, and a site's is that within a sphere whose radius is about 0.4 of its atom's shortest bond.", "A label such as Co1 counts that element's sites, in the structure's order.", "The values with spin–orbit coupling rest on a further run, with no atom moved and the spins started along c. All the others leave it out.", "Moments that are too large can reverse the polarisation's sign, as they do in iron.", "r²SCAN puts the magnetic metals Cr, Fe and Co too low in energy beside many of their compounds, so one that has been made can seem unstable, most of all where that element is among its competing phases.", "In our tests r²SCAN made most magnetic metals' net moments too large, a few by over half. A weak moment can be several times too large, and even a large one may not be real."], "caution": "Some of these results are doubtful; see the notes after them.", "structure": {"cell": {"a": 4.801, "c": 23.702}, "sites": [["Sc", "6c", 0, 0, 0.1417], ["Hf", "3a", 0, 0, 0], ["Co", "3b", 0, 0, 0.5], ["Co", "6c", 0, 0, 0.3325], ["Co", "18h", 0.1665, 0.8335, 0.2504]], "relaxed_in": "r²SCAN", "starting_structure": "a calculated one from the Alexandria database"}, "values": {"magnetic_order": "ferromagnetic", "kind_of_order_is_decided_in_this_method": true, "net_moment_μB_per_formula_unit": 11.94, "magnetisation_T": 0.88, "site_moments_μB": {"Sc": -0.39, "Hf": -0.35, "Co1": 1.66, "Co2": 1.65, "Co3": 1.69}, "spin_polarisation_at_fermi_level_percent": -62, "with_spin_orbit": {"sizes_of_spin_moments_μB": {"Sc": 0.38, "Hf": 0.35, "Co": 1.67}, "net_spin_moment_μB_per_formula_unit": 11.96}, "without_it_on_the_same_k_points": {"sizes_of_spin_moments_μB": {"Sc": 0.38, "Hf": 0.36, "Co": 1.68}, "net_spin_moment_μB_per_formula_unit": 11.97}, "list_of_orders": [{"order": "parallel spins", "energy_meV_per_magnetic_atom": 0}, {"order": "spins opposed in none of the Co2–Co3 pairs at 2.39 Å, none of the Co1–Co3 pairs at 2.42 Å and all of the Co2–Co3 pairs at 2.42 Å", "energy_meV_per_magnetic_atom": 55}, {"order": "spins opposed in all of the Co2–Co3 pairs at 2.39 Å, none of the Co1–Co3 pairs at 2.42 Å and none of the Co2–Co3 pairs at 2.42 Å", "energy_meV_per_magnetic_atom": 71}]}, "ground_state": {"method": "r²SCAN", "program": "dft", "energy_above_hull_meV_per_atom": 39}, "notes_on_the_results": {"notes": ["By their coarse meshes of k-points, the list's energies can be several meV off.", "The polarisation is averaged over about 0.1 eV, and is negative since it favours the minority spin.", "The opposed moments on Sc and Hf are too small to count in the order's name, and over 0.5 μB they would make it ferrimagnetic.", "This is the lowest state found from 15 collinear starts. The list's distances and energies, per Co, are from rougher runs with fewer k-points, on the structure relaxed from parallel spins. With the two compared states relaxed and with the full k-points, the best other state lies 50 meV per Co higher. The list leaves out further states, from +86 up."]}}